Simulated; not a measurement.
{"formula": "C13H9Cl2NO3S", "space_group": "P-1", "property": "relaxed structure and formation energy", "method": {"name": "r²SCAN+rVV10", "program": "dft", "known_error": "On molecular and organic crystals with hydrogen in our tests, none with a Hubbard U, it put 14 formation energies 0.1 eV per atom below their measured enthalpies, and made volumes 5% too small, on average. Its competing phases and elements may have used any of our builds. Put on one zero, their energies agreed within 0.13 meV per atom in nine of ten, but about one magnetic run in fifty ended in another state."}, "notes": ["The hull is built from a list of measured and predicted phases of these elements, in the same method. Most of those were relaxed by a learned potential and then loosely by DFT, which in a few left the potential's cell as it was.", "The formation energy leaves out zero-point energy, which matters with so much hydrogen, and in our tests those of compounds rich in N–H bonds lay 0.06 to 0.19 eV per atom below their measured enthalpies.", "The cohesive energy is relative to free atoms, and not to free molecules.", "An organic compound can lie far above the hull and still keep, since its bonds change only over high barriers.", "The groups are judged by their atoms' distances, and leave out bonds to metals.", "A label such as C1 counts that element's sites, in the structure's order.", "The formation energy is relative to graphite, H₂ molecules, O₂ molecules, N₂ molecules, orthorhombic S₈ and Cl₂ molecules.", "Our list of phases has no other structure of this formula, so none was compared.", "In a crystal of molecules, the gap in r²SCAN+rVV10 was typically 35 to 45% narrower than by G₀W₀ in our tests."], "values": {"formation_energy_eV_per_atom": -0.201, "energy_above_hull_meV_per_atom": 297, "cohesive_energy_eV_per_atom": 5.04, "band_gap_eV": 3.7, "gap_is_direct": false, "least_direct_gap_eV": 3.77, "density_g_per_cm3": 1.68, "volume_Å3_per_atom": 11.23, "magnetic_order": "none", "covalent_groups_of_non_metals_per_formula_unit": {"C13H9Cl2NO3S": 1}, "dimensions_of_bonding": 0, "is_polar": false, "nearest_neighbours_Å": {"H–N": 1.02, "C–H": 1.08, "C–O": 1.21, "C–C": 1.38, "O–S": 1.43, "C–Cl": 1.73}, "neighbours": {"C1, C4, C5, C6, C8, C9, C12 and C13": "1 H at 1.08 Å and 2 C at 1.38 to 1.39 Å (C–C–C 118 to 121°)", "C2": "1 O at 1.21 Å, 1 N at 1.38 Å and 1 C at 1.50 Å", "C3": "3 C (2 at 1.39 and 1 at 1.50 Å)", "C7 and C11": "2 C at 1.39 Å (121 to 122° apart) and 1 Cl at 1.73 Å", "C10": "2 C at 1.39 Å (122° apart) and 1 S at 1.75 Å", "H1, H2, H3, H4, H5, H6, H8 and H9": "1 C at 1.08 Å", "H7": "1 N at 1.02 Å, facing 1 O at 1.88 Å (N–H···O 160°)", "O1 and O3": "1 S at 1.43 to 1.44 Å", "O2": "1 C at 1.21 Å", "N": "1 H at 1.02 Å, 1 C at 1.38 Å and 1 S at 1.66 Å (C–N–S 124°)", "S": "2 O at 1.43 and 1.44 Å (119° apart), 1 N at 1.66 Å and 1 C at 1.75 Å", "Cl1 and Cl2": "1 C at 1.73 Å"}, "lowest_mixture_of_other_formulas": [{"formula": "C", "share_of_atoms": 0.431}, {"formula": "NH4Cl", "space_group": "P-43m", "share_of_atoms": 0.207, "formation_energy_eV_per_atom": -0.706, "structure_is_from": "the Materials Project"}, {"formula": "(H3O)Cl·2H2O", "space_group": "Cc", "share_of_atoms": 0.19, "formation_energy_eV_per_atom": -1.036, "structure_is_from": "the Materials Project"}, {"formula": "(H3O)Cl", "space_group": "R3m", "share_of_atoms": 0.086, "formation_energy_eV_per_atom": -0.969, "structure_is_from": "the Materials Project"}, {"formula": "CO2", "space_group": "Pa-3", "share_of_atoms": 0.052, "formation_energy_eV_per_atom": -1.384, "structure_is_from": "the Materials Project"}, {"formula": "S", "share_of_atoms": 0.035}], "energy_above_that_mixture_meV_per_atom": 297}, "structure": {"cell": {"a": 6.22, "b": 10.296, "c": 10.804, "alpha": 79.46, "beta": 73.33, "gamma": 84.61}, "sites": [["C", "2i", 0.0081, 0.1727, 0.0219], ["C", "2i", -0.008, 0.5173, 0.7349], ["C", "2i", 0.0032, 0.3947, 0.8319], ["C", "2i", 0.1538, 0.7018, 0.1429], ["C", "2i", 0.151, 0.8126, 0.0483], ["C", "2i", 0.1638, 0.2685, 0.9988], ["C", "2i", 0.16, 0.3791, 0.9039], ["C", "2i", 0.1678, 0.8939, 0.5946], ["C", "2i", 0.2347, 0.9888, 0.6504], ["C", "2i", 0.2961, 0.7767, 0.5803], ["C", "2i", 0.4265, 0.9611, 0.694], ["C", "2i", 0.447, 0.1568, 0.3182], ["C", "2i", 0.4889, 0.7504, 0.623], ["H", "2i", 0.0107, 0.0862, 0.0956], ["H", "2i", 0.0172, 0.9097, 0.5619], ["H", "2i", 0.1394, 0.0818, 0.6606], ["H", "2i", 0.2773, 0.688, 0.1979], ["H", "2i", 0.2733, 0.8874, 0.0286], ["H", "2i", 0.2857, 0.2604, 0.0543], ["H", "2i", 0.2969, 0.4569, 0.6133], ["H", "2i", 0.3, 0.1774, 0.2823], ["H", "2i", 0.4112, 0.341, 0.3875], ["O", "2i", 0.015, 0.7066, 0.4696], ["O", "2i", 0.1571, 0.3976, 0.2463], ["O", "2i", 0.4079, 0.6157, 0.4084], ["N", "2i", 0.1654, 0.5252, 0.6208], ["S", "2i", 0.2156, 0.6587, 0.5058], ["Cl", "2i", 0.3485, 0.501, 0.879], ["Cl", "2i", 0.5106, 0.0763, 0.7671]], "relaxed_in": "r²SCAN+rVV10", "before_relaxation": {"source": "a measured one from the Crystallography Open Database", "space_group": "P-1", "cell": {"a": 6.388, "b": 10.311, "c": 11.171, "alpha": 79.01, "beta": 74.47, "gamma": 84.76}, "sites": [["C", "2i", 0.0073, 0.1829, 0.0141], ["C", "2i", 0.0089, 0.5222, 0.7295], ["C", "2i", 0.0163, 0.4004, 0.8261], ["C", "2i", 0.137, 0.694, 0.1513], ["C", "2i", 0.1402, 0.8025, 0.0578], ["C", "2i", 0.1579, 0.2754, 0.9941], ["C", "2i", 0.1632, 0.3845, 0.8998], ["C", "2i", 0.1714, 0.892, 0.5968], ["C", "2i", 0.2338, 0.9844, 0.6532], ["C", "2i", 0.3004, 0.7784, 0.5799], ["C", "2i", 0.4198, 0.9596, 0.6942], ["C", "2i", 0.4518, 0.1535, 0.3209], ["C", "2i", 0.4895, 0.7553, 0.6198], ["H", "2i", 0.0043, 0.1092, 0.0771], ["H", "2i", 0.0437, 0.9059, 0.5703], ["H", "2i", 0.151, 0.0624, 0.6634], ["H", "2i", 0.2378, 0.684, 0.1993], ["H", "2i", 0.2424, 0.8663, 0.0432], ["H", "2i", 0.2565, 0.2653, 0.0436], ["H", "2i", 0.276, 0.4745, 0.614], ["H", "2i", 0.327, 0.1683, 0.2915], ["H", "2i", 0.424, 0.3209, 0.3932], ["O", "2i", 0.0294, 0.7064, 0.4718], ["O", "2i", 0.1307, 0.3919, 0.2556], ["O", "2i", 0.4074, 0.6186, 0.4167], ["N", "2i", 0.1748, 0.5282, 0.6206], ["S", "2i", 0.2228, 0.6597, 0.5085], ["Cl", "2i", 0.3498, 0.5038, 0.8766], ["Cl", "2i", 0.4968, 0.0733, 0.7687]]}}, "measured": ["Measured at 299 K: a = 6.388 Å, b = 10.311 Å, c = 11.171 Å, α = 79.01°, β = 74.47° and γ = 84.76° (Gowda et al., Acta Crystallographica E, 2010; COD 2226343). The relaxed volume is 6.4% smaller. In the measured cell, the relaxed fractional coordinates put every atom but H within 0.19 Å of its measured place, and every H within 0.30 Å. A measured place of H is often rough, above all where it was found with X-rays, which hardly see H and put it too near the atom that it is bonded to."], "notes_on_the_results": {"notes": ["DFT reaches this structure both by itself and after a learned potential has taken the relaxation's first steps. No distortion of lower symmetry was looked for, except any that an order of spins or orbitals brings, so the crystal may be unstable against one.", "Its volume ends 6% smaller than in the measured structure from which it began. The calculation leaves out thermal and zero-point expansion.", "The strongest bonds, judged by their lengths, form separate C₁₃H₉O₃NSCl₂ groups, and the shortest contact between those is H–O at 1.88 Å. Between atoms other than H it is O–N at 2.87 Å.", "No moments survive from a start with parallel spins.", "The band gap is indirect, from the zone-boundary point k = (0, 0.5, 0.5) to the zone-boundary point k = (0.5, 0, 0). The least direct gap lies at a point near k = (0.14, 0.48, 0.5). Here k is in the reciprocal axes of the conventional cell."]}, "run_times": {"relaxation_and_ground_state": ["The learned potential PET-MAD, first guess at the structure, which DFT may not use (58 atoms): 67 s on 4 vCPUs (AMD EPYC).", "r²SCAN+rVV10 single point, 2 runs (58 atoms, 16 k-points, spin-polarised): 15 to 19 s each on 16 vCPUs.", "r²SCAN+rVV10 relaxation, 3 runs (58 atoms): from 24 s (16 k-points, 12 steps) to 25 s (12 k-points, 13 steps) on 16 vCPUs, summing to 73 s.", "r²SCAN+rVV10 single point with band energies, 3 runs (58 atoms, 16 k-points): from 13 s (bands at 15 k-points) to 66 s (bands at 90 k-points) on 16 vCPUs, summing to 2.2 min.", "Together these used 69 vCPU-minutes."]}}